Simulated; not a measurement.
{"formula": "SrLa5In3", "space_group": "P-62m", "property": "Bader charges", "method": {"name": "r²SCAN, with Bader's analysis of the density", "program": "our DFT code", "known_error": "In our tests on over 100 crystals, our DFT code's and VASP's mean charges of an element differed by 0.01 e in the median, and by about 0.3 e at most, in perchlorates, where our DFT code's match a calculation with all the electrons."}, "notes": ["Sites are numbered by element in the order of the structure's list, and are given only where an element's atoms differ by 0.05 e or more.", "A Bader charge is not an oxidation state: in a salt it's usually smaller, and in an alloy it also counts how the atoms share the space.", "Our own script averages the atoms' charges, and gives any maximum of the density on a bond between two like atoms of a non-metal or metalloid to those atoms.", "Electrons between the atoms, as in an electride, count as an atom's unless the density has a maximum there."], "caution": "The crystal's structure or ground state is in some doubt; see the notes after the results.", "values": {"mean_charges_e": {"Sr": 1.13, "La": 0.92, "In": -1.91}, "charges_of_unlike_sites_e": {"La1": 1.05, "La2": 0.99, "La3": 0.77, "In1": -1.95, "In2": -1.87}, "mean_basin_volumes_Å3": {"Sr": 22.8, "La": 29.3, "In": 44.6}}, "structure": {"cell": {"a": 9.884, "c": 7.169}, "sites": [["Sr", "2e", 0, 0, 0.247], ["La", "3f", 0.3434, 0, 0], ["La", "3g", 0.6694, 0, 0.5], ["La", "4h", "1/3", "2/3", 0.2731], ["In", "3f", 0.6722, 0, 0], ["In", "3g", 0.3359, 0, 0.5]], "relaxed_in": "r²SCAN", "starting_structure": "a calculated one from the Alexandria database"}, "ground_state": {"method": "r²SCAN", "program": "our DFT code", "energy_above_hull_meV_per_atom": 1, "magnetic_order": "ferromagnetic"}, "notes_on_the_results": {"notes": ["The remaining notes are on the crystal's structure and ground state.", "The crystal's relaxation began in space group P6_3/mcm with 18 atoms in the primitive cell, and didn't keep that symmetry.", "DFT often gives a metal weak moments that the real one lacks, so this one's may not be real."]}, "run_times": {"this_property": ["Our DFT code, r²SCAN single point with Bader charges (36 atoms, 100 k-points, spin-polarised): 7.5 min on 16 vCPUs (Intel Xeon)."]}}